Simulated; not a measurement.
{"formula": "GdYO2S", "space_group": "P3m1", "property": "magnetic ordering temperature, exchange couplings and magnons", "method": {"name": "r²SCAN fit to collinear orders' energies, with a classical Monte Carlo", "program": "The DFT code and UppASD 6.0.2", "known_error": "Our tests had too few crystals with such spins to give its error."}, "notes": ["These values belong to the calculated collinear order, which may well not be the real one, and another order would have others.", "The couplings are from the energies of collinear orders, with the relaxed crystal held. 16 runs were made, in cells of up to 20 atoms. The k-meshes have 30 to 72 points.", "The model leaves out anisotropy, which can hold a collinear order against a small gain.", "The Curie–Weiss temperature is much rougher than an ordering temperature, and can have the wrong sign where couplings compete.", "A coupling's neighbours are the number of such pairs that an atom of its first site has, on average.", "With the same couplings, quantum spins S would have mean-field and Curie–Weiss temperatures (S + 1)/S times as large as these classical ones.", "The model leaves out the spins' dipolar energy, which matters where they order at a few kelvin.", "The remaining notes are on the crystal's structure and ground state.", "The gap in r²SCAN is typically 20 to 30% too narrow, by our tests.", "r²SCAN can choose the wrong magnetic order, or give one to a crystal that really has none."], "caution": "Some of these results are doubtful; see the notes after them.", "structure": {"cell": {"a": 3.824, "c": 6.634}, "sites": [["Gd", "1a", 0, 0, 0], ["Y", "1b", "1/3", "2/3", 0.4353], ["O", "1a", 0, 0, 0.3495], ["O", "1b", "1/3", "2/3", 0.0916], ["S", "1c", "2/3", "1/3", 0.7151]], "relaxed_in": "r²SCAN", "starting_structure": "a calculated one from the Open Quantum Materials Database"}, "values": {"neel_temperature_K": null, "mean_field_temperature_K": null, "curie_weiss_temperature_K": -15, "model_keeps_the_order": false, "magnon_bandwidth_meV": null, "mean_spins_with_what_they_induce_μB": {"Gd": 7.0}, "chief_couplings": [{"pair": "Gd–Gd", "distance_Å": 3.82, "neighbours": 6, "spins": "67% opposed", "J_meV": -0.66}, {"pair": "Gd–Gd", "distance_Å": 6.63, "neighbours": 6, "spins": "33% opposed", "J_meV": 0.01}, {"pair": "Gd–Gd", "distance_Å": 6.63, "neighbours": 2, "spins": "opposed", "J_meV": 0.0}, {"pair": "Gd–Gd", "distance_Å": 7.65, "neighbours": 18, "spins": "44% opposed", "J_meV": 0.0}]}, "ground_state": {"method": "r²SCAN", "program": "dft", "energy_above_hull_meV_per_atom": 2, "magnetic_order": "antiferromagnetic"}, "notes_on_the_results": {"notes": ["They are fitted to E = −Σ J e·e over pairs of unit vectors, so a positive J favours parallel spins. There are 5 couplings, out to 7.7 Å, which take in those of longer bonds. The fit misses the energies by 0.00 meV per spin, where those energies span 2.7 meV per spin.", "All of one atom's couplings add up to: Gd +1.34 meV. In such a sum each counts as positive where it favours this order. In the model, parallel spins lie 2.6 meV per spin above this order, with the structure held.", "Cooled in UppASD, the model ends in a spiral or canted state, 0.35 meV per spin below this order. That gain is 34.1% of the cooled state's energy. In that state the Gd–Gd pairs at 3.82 Å that are parallel in this order have a mean cosine of −0.50, and the Gd–Gd pairs at 3.82 Å that are opposed in this order have a mean cosine of −0.50.", "In a classical Monte Carlo (UppASD) the cooled state orders at 2.6 K, against 7.9 K in mean field. Since that state isn't the collinear order that was calculated, neither of its temperatures is given as a value. In one direction its order has next to no stiffness, since its layers or chains are hardly coupled or since couplings cancel, and a lone layer or chain of such spins never quite orders. So the Monte Carlo's figure is only an estimate: the temperature at which the order spreads across the finite sample that was simulated, or across one of its layers. Whether and where the real crystal orders would depend on its anisotropy and on quantum fluctuations, which are left out."]}, "run_times": {"this_property": ["r²SCAN single point, 16 runs (spin-polarised): from 20 s (10 atoms, 54 k-points) to 65 s (20 atoms, 36 k-points) on 4 vCPUs (Intel Xeon), summing to 11 min.", "UppASD, classical Heisenberg Monte Carlo temperature scan with the model's ground state (4 spins and 64 couplings per cell, supercells of some thousands of spins): 61 s on 16 vCPUs (AMD EPYC).", "Together these used 59 vCPU-minutes."]}}